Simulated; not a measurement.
{"formula": "V3RuIr2", "space_group": "P4/mmm", "property": "electric field gradients and quadrupole couplings", "method": {"name": "r²SCAN", "program": "dft", "known_error": "These runs use the DFT code's usual PAW data, as the ground state did."}, "notes": ["The gradients are for atoms at rest. Vzz is the tensor's principal value of largest size. A coupling is the size of eQVzz/h, for the isotope's tabulated quadrupole moment Q (Stone, IAEA, INDC(NDS)-0833, 2021). A site's number counts its element's sites in the structure's order.", "Spin–orbit coupling is left out, which can move the gradients at and beside Ir. In our tests it moved some heavy elements' by next to nothing, and Bi's in Bi₂Se₃ by over half.", "The gradients are those of the magnetic state, whose order, uneven filling of the orbitals or slight distortion can give a site a gradient or an asymmetry that the structure's symmetry forbids. Where it makes a site's atoms differ, the largest is given. An NQR line leaves out the hyperfine field of that order, which would split it.", "The remaining notes are on the crystal's structure and ground state.", "r²SCAN can give a metal moments that are too large, or that the real one lacks, and can choose the wrong order."], "caution": "Some of these results are doubtful; see the notes after them.", "values": {"sites": {"V1": {"Vzz_1e21_V_per_m2": 1.2, "asymmetry": 0.0, "isotope": "51V", "quadrupole_coupling_size_MHz": 1.51, "highest_NQR_line_MHz": 0.324}, "V2": {"Vzz_1e21_V_per_m2": 0.74, "asymmetry": 0.0, "isotope": "51V", "quadrupole_coupling_size_MHz": 0.925, "highest_NQR_line_MHz": 0.198}, "Ru": {"Vzz_1e21_V_per_m2": 7.85, "asymmetry": 0.0, "isotope": "101Ru", "quadrupole_coupling_size_MHz": 87.3, "highest_NQR_line_MHz": 26.2}, "Ir": {"Vzz_1e21_V_per_m2": 9.79, "asymmetry": 0.0, "Vzz_axis": "along c", "isotope": "191Ir", "quadrupole_coupling_size_MHz": 193, "highest_NQR_line_MHz": 96.5}}}, "structure": {"cell": {"a": 2.789, "c": 10.53}, "sites": [["V", "1a", 0, 0, 0], ["V", "2g", 0, 0, 0.3393], ["Ru", "1d", 0.5, 0.5, 0.5], ["Ir", "2h", 0.5, 0.5, 0.1722]], "relaxed_in": "r²SCAN", "starting_structure": "a calculated one from the Alexandria database"}, "ground_state": {"method": "r²SCAN", "program": "dft", "energy_above_hull_meV_per_atom": 86, "magnetic_order": "antiferromagnetic"}, "notes_on_the_results": {"notes": ["By Löwdin's projections in the DFT code, Ir's d orbitals hold 7.95 electrons, and dxy + dx²−y² − (dxz + dyz)/2 − dz² is −0.04, with z along the axis of Vzz. These counts move charge from anions to cations, so they compare only between sites with like neighbours, and to about 0.03 electron. A positive imbalance makes Vzz more positive, but uneven p orbitals, which aren't counted, often outweigh it.", "The gradient at Ir is less sure than the known error says.", "At V1, V2 and Ru, a coarser mesh of k-points may change the gradient by up to a quarter, or by 0.04 × 10²¹ V/m² where it is small."]}, "run_times": {"this_property": ["r²SCAN single point with electric field gradients (6 atoms, 4,840 k-points, spin-polarised): 3.1 min on 4 vCPUs (Intel Xeon).", "r²SCAN single point with electric field gradients on a coarser k-mesh as a check (6 atoms, 2,312 k-points, spin-polarised): 3.8 min on 4 vCPUs (Intel Xeon).", "r²SCAN single point (6 atoms, 1,296 k-points, spin-polarised): 2.8 min on 4 vCPUs (Intel Xeon).", "Together these used 39 vCPU-minutes."]}}